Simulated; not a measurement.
{"material": "amorphous Al₂Zr₂O₇ on monolayer WSe₂", "family": "amorphous insulators on monolayer channels", "design": {"channel": "WSe2", "host": "Al", "guest": "Zr", "share": 0.5, "nitrogen": 0}, "what": "one cell of amorphous Al₂Zr₂O₇", "formula": "Al20Zr20O70", "method": "Quenched from the melt with the learned potential PET-MAD, which also gave the vibrations, and relaxed with its cell in r²SCAN (our DFT code). The gap with vibrations is from one snapshot, so its difference from the gap at rest is noisy. A gap is at Γ. It passes over one filled level for every 20 anions, and up to as many empty ones that are spread over fewer than ten atoms. The optical permittivity is from r²SCAN in VASP.", "check_against_measurements": {"summary": "This method failed its check, against 20 barriers for holes by photoemission on MoS₂ and WS₂ of one or more layers. A change of insulator was 1.31 eV off (root mean square), where 0.5 was allowed and predicting no change gives 1.28. The values were 1.0 eV off, and the worst, one each of TiO₂ and ZnO, 2.5 eV. Three changes of channel on silica were 0.95 eV off, against 0.57. Six conduction edges by internal photoemission were from 0.4 eV too low to 1.4 eV too high. These figures are from before hydrogen was tethered to the anions in the melt. The channel's gap, which the barrier for electrons subtracts, is unchecked, as are the density, the permittivity and the bonds.", "properties": {}}, "caveats": ["By our own rule, a cell is partly crystallised if its cations' strongest Bragg peak is over half a perfect crystal's. Glassy ones have 0.15 to 0.4 of it, and some lie between.", "The hybrid's gaps of these glasses can miss those of real films by about 2 eV either way. Silica's is 9.9 eV against a measured 8.9 (Afanas'ev and Stesmans, 2000)."], "quench_ps": 14.7, "partly_crystallised": false, "density_g_cm3": 4.076, "optical_permittivity_zz": 3.495, "gap_ev": {"r2scan": 4.51, "hse06": 5.62, "dielectric_dependent_pbe0": 6.733, "dielectric_dependent_pbe0_with_vibrations": 6.335}, "cations": {"Al": {"anions_around": 4.4, "median_bond_angstrom": 1.797}, "Zr": {"anions_around": 6.15, "median_bond_angstrom": 2.113}}, "largest_force_left_ev_angstrom": 0.03, "structure_from_learned_potential": {"lattice_angstrom": [[11.257, 0.0, 0.0], [0.0, 11.257, 0.0], [0.0, 0.0, 11.257]], "sites_fractional": [["Al", 0.7936, 0.9108, 0.5723], ["O", 0.6763, 0.4559, 0.4927], ["O", 0.5721, 0.2704, 0.6017], ["Al", 0.8284, 0.47, 0.0856], ["O", 0.922, 0.3531, 0.4664], ["O", 0.0047, 0.4905, 0.2935], ["O", 0.1511, 0.2972, 0.1759], ["Zr", 0.2924, 0.1737, 0.0504], ["O", 0.67, 0.8956, 0.6899], ["O", 0.7027, 0.0253, 0.2253], ["O", 0.9454, 0.2228, 0.2524], ["O", 0.5981, 0.287, 0.1625], ["O", 0.3354, 0.7156, 0.7014], ["O", 0.4838, 0.8986, 0.8116], ["Zr", 0.7727, 0.8624, 0.3009], ["Al", 0.5503, 0.9743, 0.2183], ["Zr", 0.9669, 0.7198, 0.5257], ["O", 0.1618, 0.2682, 0.9622], ["Al", 0.4136, 0.8896, 0.9577], ["Zr", 0.0053, 0.2315, 0.0835], ["O", 0.0511, 0.9274, 0.782], ["Al", 0.1826, 0.2879, 0.6499], ["Al", 0.2437, 0.4284, 0.1705], ["O", 0.2802, 0.7968, 0.9523], ["Zr", 0.7534, 0.2151, 0.2326], ["O", 0.2304, 0.3988, 0.7633], ["O", 0.4718, 0.3432, 0.3832], ["O", 0.6105, 0.5522, 0.1124], ["O", 0.8801, 0.8055, 0.6688], ["Zr", 0.1886, 0.7906, 0.7832], ["Zr", 0.3523, 0.5465, 0.7682], ["O", 0.9446, 0.8556, 0.2132], ["O", 0.1548, 0.3944, 0.5292], ["O", 0.5679, 0.3535, 0.8312], ["Al", 0.448, 0.1786, 0.6118], ["Al", 0.8553, 0.3733, 0.8589], ["O", 0.1864, 0.5304, 0.067], ["Zr", 0.2656, 0.7532, 0.4996], ["O", 0.4429, 0.8224, 0.5309], ["O", 0.6639, 0.1233, 0.8597], ["O", 0.0165, 0.2637, 0.6492], ["Zr", 0.5425, 0.4202, 0.0124], ["Al", 0.255, 0.6787, 0.0614], ["O", 0.3784, 0.6762, 0.1527], ["O", 0.1211, 0.7436, 0.6205], ["Al", 0.288, 0.0681, 0.7883], ["Al", 0.608, 0.3186, 0.458], ["Zr", 0.5464, 0.7139, 0.139], ["Zr", 0.6208, 0.4398, 0.6804], ["O", 0.1695, 0.1486, 0.7365], ["Al", 0.825, 0.1077, 0.9484], ["O", 0.3075, 0.0298, 0.9377], ["O", 0.4483, 0.2335, 0.9861], ["Zr", 0.0157, 0.6609, 0.2468], ["Zr", 0.62, 0.7611, 0.8135], ["Al", 0.5304, 0.2046, 0.8592], ["O", 0.6994, 0.2188, 0.395], ["Zr", 0.2684, 0.0526, 0.3198], ["O", 0.283, 0.9369, 0.704], ["O", 0.9574, 0.3937, 0.0092], ["O", 0.7908, 0.4114, 0.2275], ["O", 0.0986, 0.7055, 0.3984], ["O", 0.9129, 0.5535, 0.5601], ["O", 0.1382, 0.7509, 0.1404], ["O", 0.7334, 0.7886, 0.1306], ["O", 0.4202, 0.5199, 0.9251], ["O", 0.4867, 0.0317, 0.577], ["O", 0.5796, 0.8279, 0.2878], ["O", 0.4215, 0.1485, 0.7632], ["O", 0.4617, 0.0198, 0.34], ["O", 0.8104, 0.2088, 0.0604], ["O", 0.5291, 0.7569, 0.9655], ["Zr", 0.0784, 0.3228, 0.3635], ["O", 0.8917, 0.8722, 0.4521], ["O", 0.9014, 0.2126, 0.8518], ["Zr", 0.0594, 0.9126, 0.0968], ["Zr", 0.3281, 0.4294, 0.4774], ["O", 0.8552, 0.6696, 0.3519], ["O", 0.8957, 0.6113, 0.0963], ["O", 0.7429, 0.4328, 0.9581], ["O", 0.3921, 0.3988, 0.137], ["O", 0.6824, 0.9196, 0.4593], ["O", 0.3312, 0.6036, 0.4549], ["O", 0.974, 0.0595, 0.0228], ["O", 0.5892, 0.6066, 0.7423], ["O", 0.7918, 0.3847, 0.7084], ["O", 0.8313, 0.9827, 0.8546], ["O", 0.248, 0.8993, 0.3974], ["Al", 0.841, 0.7405, 0.0301], ["Al", 0.7199, 0.0293, 0.7506], ["O", 0.2366, 0.4282, 0.3236], ["O", 0.1813, 0.6125, 0.8454], ["O", 0.1853, 0.0368, 0.1548], ["O", 0.4345, 0.4666, 0.6309], ["Al", 0.5265, 0.9303, 0.4521], ["O", 0.1631, 0.167, 0.3963], ["Al", 0.462, 0.2976, 0.2344], ["Al", 0.9345, 0.4046, 0.6263], ["Zr", 0.8329, 0.4858, 0.3896], ["Al", 0.4322, 0.9064, 0.6638], ["O", 0.3201, 0.2522, 0.57], ["O", 0.3668, 0.1764, 0.215], ["O", 0.474, 0.9399, 0.0919], ["O", 0.9816, 0.4485, 0.7876], ["Al", 0.91, 0.8485, 0.8212], ["O", 0.832, 0.0553, 0.6384], ["O", 0.7833, 0.748, 0.8827], ["Zr", 0.9875, 0.1088, 0.7321], ["Zr", 0.1192, 0.4469, 0.9002], ["O", 0.9726, 0.8117, 0.9667]]}, "structure_after_r2scan": {"lattice_angstrom": [[10.986, -0.101, -0.015], [-0.101, 11.178, 0.175], [-0.015, 0.175, 11.562]], "sites_fractional": [["Al", 0.7902, 0.9015, 0.5764], ["O", 0.6765, 0.4538, 0.4909], ["O", 0.5744, 0.2698, 0.5984], ["Al", 0.7753, 0.4933, 0.1009], ["O", 0.9208, 0.3525, 0.4663], ["O", 0.0043, 0.4962, 0.296], ["O", 0.1512, 0.3008, 0.1718], ["Zr", 0.2987, 0.18, 0.0532], ["O", 0.6614, 0.8743, 0.6898], ["O", 0.6998, 0.0225, 0.2333], ["O", 0.9422, 0.2301, 0.246], ["O", 0.6017, 0.2967, 0.1571], ["O", 0.3874, 0.7369, 0.7391], ["O", 0.5011, 0.9204, 0.8279], ["Zr", 0.771, 0.8562, 0.3058], ["Al", 0.5456, 0.967, 0.2304], ["Zr", 0.9765, 0.7214, 0.5375], ["O", 0.1732, 0.268, 0.9601], ["Al", 0.4159, 0.8964, 0.9647], ["Zr", 0.0057, 0.2343, 0.0772], ["O", 0.0549, 0.9179, 0.7859], ["Al", 0.1834, 0.2877, 0.6479], ["Al", 0.243, 0.4346, 0.1649], ["O", 0.2745, 0.8019, 0.9571], ["Zr", 0.7525, 0.2132, 0.2293], ["O", 0.2364, 0.3974, 0.7541], ["O", 0.4735, 0.3471, 0.3776], ["O", 0.6218, 0.5532, 0.103], ["O", 0.8847, 0.7996, 0.6755], ["Zr", 0.1978, 0.7945, 0.7839], ["Zr", 0.3693, 0.5506, 0.7613], ["O", 0.9449, 0.8639, 0.2166], ["O", 0.1556, 0.3937, 0.523], ["O", 0.5695, 0.3527, 0.8246], ["Al", 0.4472, 0.1776, 0.6175], ["Al", 0.8625, 0.378, 0.8622], ["O", 0.1879, 0.5336, 0.0552], ["Zr", 0.2639, 0.759, 0.4703], ["O", 0.4243, 0.8368, 0.5355], ["O", 0.6662, 0.1194, 0.8561], ["O", 0.013, 0.2612, 0.647], ["Zr", 0.5426, 0.4111, 0.9994], ["Al", 0.2525, 0.6826, 0.0656], ["O", 0.3756, 0.6646, 0.1576], ["O", 0.147, 0.7529, 0.6128], ["Al", 0.2867, 0.0728, 0.7993], ["Al", 0.6087, 0.3146, 0.4555], ["Zr", 0.546, 0.7161, 0.1407], ["Zr", 0.6234, 0.4378, 0.6724], ["O", 0.1654, 0.1482, 0.741], ["Al", 0.8204, 0.1048, 0.9431], ["O", 0.3124, 0.0348, 0.9454], ["O", 0.4632, 0.231, 0.985], ["Zr", 0.0061, 0.6669, 0.2475], ["Zr", 0.6042, 0.7503, 0.8218], ["Al", 0.5343, 0.2026, 0.8561], ["O", 0.6891, 0.2127, 0.3864], ["Zr", 0.2657, 0.0612, 0.3144], ["O", 0.2902, 0.9439, 0.7183], ["O", 0.9711, 0.3873, 0.989], ["O", 0.7831, 0.4158, 0.2364], ["O", 0.0909, 0.7039, 0.3993], ["O", 0.9147, 0.5541, 0.5571], ["O", 0.1355, 0.751, 0.1441], ["O", 0.7313, 0.7944, 0.1286], ["O", 0.4143, 0.5088, 0.9204], ["O", 0.5, 0.0325, 0.5972], ["O", 0.5797, 0.8161, 0.287], ["O", 0.4178, 0.1585, 0.7654], ["O", 0.4612, 0.0167, 0.3501], ["O", 0.8068, 0.197, 0.0593], ["O", 0.5172, 0.7548, 0.9712], ["Zr", 0.0749, 0.325, 0.358], ["O", 0.892, 0.8641, 0.4603], ["O", 0.8988, 0.2124, 0.8484], ["Zr", 0.0598, 0.9169, 0.0954], ["Zr", 0.3297, 0.4309, 0.4713], ["O", 0.8401, 0.6715, 0.3437], ["O", 0.8854, 0.6109, 0.1011], ["O", 0.7435, 0.4289, 0.9629], ["O", 0.3895, 0.3915, 0.1273], ["O", 0.6786, 0.911, 0.4626], ["O", 0.3372, 0.6073, 0.4504], ["O", 0.9761, 0.0599, 0.0148], ["O", 0.5822, 0.5913, 0.7538], ["O", 0.7942, 0.3875, 0.7121], ["O", 0.8283, 0.9774, 0.8524], ["O", 0.239, 0.8956, 0.3607], ["Al", 0.8341, 0.741, 0.03], ["Al", 0.7039, 0.0132, 0.7532], ["O", 0.2404, 0.4308, 0.3162], ["O", 0.1941, 0.6145, 0.8237], ["O", 0.1828, 0.0491, 0.1515], ["O", 0.4367, 0.4697, 0.621], ["Al", 0.5247, 0.9449, 0.4717], ["O", 0.1577, 0.1676, 0.3928], ["Al", 0.4666, 0.3038, 0.2332], ["Al", 0.9363, 0.4047, 0.6258], ["Zr", 0.8314, 0.4872, 0.3899], ["Al", 0.4373, 0.8949, 0.6814], ["O", 0.319, 0.2476, 0.5666], ["O", 0.3782, 0.174, 0.2138], ["O", 0.472, 0.9277, 0.1046], ["O", 0.9903, 0.4507, 0.7787], ["Al", 0.9084, 0.8424, 0.8259], ["O", 0.8209, 0.0453, 0.6427], ["O", 0.7753, 0.7418, 0.8859], ["Zr", 0.9802, 0.1076, 0.7339], ["Zr", 0.1306, 0.445, 0.891], ["O", 0.9686, 0.8128, 0.9728]]}, "run_times": ["r²SCAN and HSE06 on the channel in our DFT code, 2 runs (3 to 12 atoms): 24 to 45 s each on 16 vCPUs (AMD EPYC, Intel Xeon).", "melt, quench and vibrations of the glass with PET-MAD, 6 runs (110 atoms): 1,083 to 4,447 s each on 4 vCPUs (AMD EPYC, Intel Xeon).", "r²SCAN relaxation of the glass in our DFT code, 6 runs (110 atoms): 102 to 348 s each on 16 vCPUs (AMD EPYC, Intel Xeon).", "levels of the glass in our DFT code, once with HSE06 and twice with dielectric-dependent PBE0, 6 runs (110 atoms): 188 to 1,112 s each on 16 vCPUs (AMD EPYC, Intel Xeon).", "melt and quench of the film with PET-MAD, 16 runs (144 atoms): 2,240 to 4,421 s each on 4 vCPUs (AMD EPYC).", "relaxation of the sheet on the film with PET-MAD and D3, 16 runs (180 atoms): 433 to 781 s each on 4 vCPUs (AMD EPYC).", "r²SCAN+rVV10 relaxation of the stack in our DFT code, 16 runs (180 atoms): 71 to 317 s each on 16 vCPUs (AMD EPYC, Intel Xeon)."]}